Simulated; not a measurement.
{"material": "amorphous SiO₂/largely crystalline HfO₂ with an oxide layer of 75% Mg and 25% Sc", "family": "dipole layers between amorphous silica and largely crystalline hafnia", "design": {"dopant": "Mg", "codopant": "Sc", "share": 25}, "added_cations_1e14_per_cm2": {"Mg": 5.44, "Sc": 1.81}, "method": "Learned potentials made this structure. NEP89 quenched the two films, and PET-MAD relaxed them, and then, with every mass set to 25 u, melted the middle of the stack at 5000 K, held it at 3200 K for 4.5 ps, cooled it to 1400 K in 9 ps and then to 100 K, and relaxed it. r²SCAN at 500 eV (PAW, Γ point, dipole correction) then relaxed it for up to 12 steps, towards 0.12 eV/Å. Atoms tagged 0 stayed where the potentials put them, and those tagged 2 moved as one body. The undoped stacks' and crystalline oxides' values were calculated beforehand in the DFT code, with the same PAW files. A threshold shift is the vacuum step of a blank, which is the same stack with a layer of HfO₂, less this stack's.", "check_against_measurements": "This method missed its check: for six elements, differences between mean shifts were 0.32 V off, where 0.25 was allowed and predicting no change gives 0.44. That supports a large change's direction, and not its size. The other quantities are unchecked. Measured with Sc alone, in other stacks: −0.05 V for a whole film of its oxide, with fixed charge taken out (Adachi et al., ECS Transactions 11(4), 157, 2007).", "limits": "There is no silicon channel, gate metal or fixed charge, and the layer was put at the interface by hand. The potentials have no explicit long-range electrostatics. PET-MAD's energies favour large dipoles more than r²SCAN's do, so it probably exaggerates differences between layers. The slab's free faces can set its gap. The melt's height is fixed by an assumed volume for each oxide, which the added thickness mostly repeats.", "note": "This is one small glass. Its step scatters from glass to glass by 0.6 to 1.2 V, depending on the layer, so only the mean of many is a prediction. A state's shares are as the DFT code divides it among the atoms, and another division would give other shares.", "zero_of_the_shifts": "The blank only adds HfO₂ to HfO₂, which should shift nothing, yet its vacuum step lies 0.26 ± 0.05 V from that of the stack with no layer, for an unknown cause. So the zero of these shifts is unsure by about that much, and those from the blank were mostly more negative than the measured ones.", "threshold_shift_of_all_cells_V": {"mean": -0.385, "standard_error": 0.079, "cells": 128, "mean_from_the_stack_with_no_layer": -0.121}, "r2SCAN": {"vacuum_step_hafnia_less_silica_eV": -1.027, "slab_gap_eV": 3.989, "highest_filled_state_shares": {"Si": 0.01, "O": 0.95, "Hf": 0.02, "Mg": 0.02, "Sc": 0.01}, "lowest_empty_state_shares": {"Si": 0.01, "O": 0.39, "Hf": 0.6, "Mg": 0.0, "Sc": 0.0}, "threshold_shift_V": -0.751, "largest_force_left_eV_per_angstrom": 0.1, "dopants": {"Mg": {"effective_coordination_number": 3.92, "oxygen_bond_angstrom": 2.008, "share_of_its_oxygens_on_Si": 0.59, "share_of_its_oxygens_on_Hf": 0.59}, "Sc": {"effective_coordination_number": 4.64, "oxygen_bond_angstrom": 2.076, "share_of_its_oxygens_on_Si": 0.56, "share_of_its_oxygens_on_Hf": 0.44}}, "Si_O_Si_bridges": 37, "oxygens_on_one_Si": 21, "O_O_bonds": 0}, "structure_from_the_learned_potentials": {"cell_angstrom": [10.5, 10.5, 28.0], "elements": "Si O O Si O O O O O O O O O O Si O O O O Si O Si O Si O O O Si O O Si O Si Si O O O O O Si O O Si Si Si Si Si O O O O O O Si Si O O O Si Si Si Si O O O O O O Si Si O O O O O Hf O O Hf Hf O O O Hf Hf O Hf O Hf O O Hf O O O O O O O O O O Hf Hf O Hf O Hf Hf Hf O O Hf O O O O O O O O Hf O O O O O O Hf O O Hf O Hf Hf O Hf O Hf Hf Hf O O O Mg O Mg O Mg Mg O O O O O Sc Mg Sc Mg O O", "tags": "01100000110010110111111101010010011001101110101111100110110000110000011012222112121222122211122222122121112111112111221112112121122211112221212211111111111111111", "positions_angstrom": [[5.218, 5.362, 7.83], [0.016, 6.478, 16.368], [0.438, 4.461, 9.402], [4.324, 3.213, 5.941], [1.137, 1.319, 5.757], [6.629, 0.207, 5.959], [0.399, 10.289, 7.911], [4.559, 6.758, 7.271], [5.174, 3.134, 13.652], [2.698, 8.173, 11.826], [2.836, 3.386, 5.299], [2.194, 7.564, 6.487], [0.9, 8.53, 9.878], [7.838, 1.337, 8.076], [2.642, 1.22, 10.972], [1.186, 6.829, 13.924], [4.456, 1.588, 6.07], [9.15, 9.844, 9.545], [6.331, 5.141, 12.065], [8.079, 1.548, 12.192], [5.561, 5.421, 9.387], [4.403, 9.859, 9.277], [3.42, 0.54, 9.772], [9.885, 5.56, 8.906], [0.028, 6.51, 5.338], [0.168, 8.63, 12.363], [10.154, 7.907, 7.492], [1.446, 9.017, 11.353], [5.563, 3.87, 5.065], [4.366, 4.037, 7.363], [10.124, 2.394, 14.248], [4.326, 9.26, 6.118], [7.028, 4.199, 5.767], [0.995, 2.928, 9.055], [10.106, 8.711, 15.087], [3.38, 8.829, 8.483], [7.637, 2.713, 5.975], [5.265, 9.142, 10.395], [3.81, 7.145, 19.226], [1.472, 2.885, 6.035], [4.028, 6.019, 11.395], [7.074, 8.437, 15.566], [6.959, 7.479, 14.208], [0.607, 7.782, 6.169], [5.055, 2.449, 12.169], [0.201, 0.11, 6.29], [0.726, 8.37, 13.951], [6.465, 1.67, 12.065], [8.564, 0.084, 12.654], [8.493, 1.688, 10.634], [8.037, 8.274, 13.309], [1.792, 2.91, 7.627], [9.182, 0.542, 5.978], [5.209, 5.026, 10.93], [8.93, 1.053, 9.251], [9.522, 5.233, 7.388], [8.943, 2.612, 13.103], [1.875, 2.522, 10.341], [10.381, 8.952, 8.724], [7.81, 1.194, 6.475], [5.103, 0.162, 6.511], [3.623, 8.076, 7.057], [10.208, 1.981, 8.86], [1.522, 0.134, 11.433], [5.194, 0.178, 8.119], [0.514, 9.245, 5.454], [6.644, 5.122, 7.062], [0.252, 3.848, 5.562], [9.777, 5.136, 5.801], [5.012, 6.09, 19.278], [9.879, 0.932, 14.987], [8.309, 4.967, 5.079], [3.41, 5.304, 14.183], [5.379, 8.47, 21.11], [5.38, 5.751, 20.926], [1.882, 7.005, 22.508], [1.881, 5.752, 20.926], [4.137, 4.696, 19.109], [8.707, 5.689, 18.841], [5.377, 1.75, 22.499], [6.306, 6.704, 18.486], [3.627, 0.457, 22.864], [5.15, 9.302, 17.556], [7.128, 9.587, 21.396], [0.129, 4.342, 21.414], [1.876, 3.225, 21.117], [3.217, 8.415, 17.74], [7.126, 2.897, 22.934], [8.876, 1.75, 22.502], [8.879, 3.228, 21.121], [3.436, 9.909, 19.302], [5.407, 1.863, 15.3], [8.673, 9.842, 17.061], [7.128, 8.151, 22.93], [1.872, 0.501, 20.913], [8.883, 5.756, 20.932], [8.876, 0.503, 20.913], [1.881, 8.472, 21.11], [8.799, 7.546, 18.193], [0.127, 2.896, 22.935], [5.377, 0.499, 20.912], [7.076, 1.778, 19.276], [3.629, 4.34, 21.406], [5.254, 0.541, 18.783], [0.148, 1.966, 19.039], [7.083, 3.095, 17.764], [3.63, 8.153, 22.929], [1.77, 0.725, 15.174], [8.874, 0.668, 18.766], [1.774, 0.734, 18.67], [7.321, 5.959, 14.69], [3.314, 7.11, 16.321], [5.38, 7.003, 22.509], [5.502, 7.398, 13.512], [6.082, 1.306, 17.126], [7.154, 9.74, 19.246], [7.126, 0.455, 22.869], [3.632, 5.708, 22.881], [5.458, 3.613, 16.477], [1.849, 9.489, 14.183], [1.949, 4.488, 17.26], [3.63, 9.588, 21.392], [7.154, 4.455, 19.336], [3.624, 1.794, 18.534], [7.13, 5.708, 22.886], [8.548, 4.596, 17.194], [8.88, 8.474, 21.118], [0.04, 9.873, 19.135], [10.449, 8.334, 17.222], [5.379, 3.224, 21.115], [0.137, 5.709, 22.889], [1.876, 1.75, 22.501], [10.101, 3.67, 15.284], [7.013, 8.519, 17.623], [8.394, 10.012, 14.74], [8.812, 2.14, 17.345], [0.131, 9.59, 21.394], [0.124, 0.455, 22.869], [8.882, 7.007, 22.514], [0.098, 3.339, 17.446], [7.129, 4.342, 21.411], [1.751, 9.826, 17.031], [3.627, 2.897, 22.93], [0.134, 8.153, 22.928], [2.623, 6.298, 12.687], [10.496, 4.736, 19.136], [8.812, 8.925, 11.642], [3.716, 1.508, 12.16], [3.676, 3.52, 17.582], [9.089, 5.41, 15.464], [1.176, 2.147, 13.843], [4.772, 3.445, 10.925], [1.404, 7.581, 18.333], [3.68, 1.044, 15.321], [1.39, 1.867, 16.879], [5.384, 5.238, 13.87], [4.666, 7.931, 11.733], [2.062, 5.835, 15.607], [1.92, 5.79, 18.894], [9.343, 6.695, 9.785], [6.904, 0.766, 14.673]]}, "structure_after_r2SCAN": {"cell_angstrom": [10.5, 10.5, 28.0], "elements": "Si O O Si O O O O O O O O O O Si O O O O Si O Si O Si O O O Si O O Si O Si Si O O O O O Si O O Si Si Si Si Si O O O O O O Si Si O O O Si Si Si Si O O O O O O Si Si O O O O O Hf O O Hf Hf O O O Hf Hf O Hf O Hf O O Hf O O O O O O O O O O Hf Hf O Hf O Hf Hf Hf O O Hf O O O O O O O O Hf O O O O O O Hf O O Hf O Hf Hf O Hf O Hf Hf Hf O O O Mg O Mg O Mg Mg O O O O O Sc Mg Sc Mg O O", "tags": "01100000110010110111111101010010011001101110101111100110110000110000011012222112121222122211122222122121112111112111221112112121122211112221212211111111111111111", "positions_angstrom": [[5.218, 5.362, 7.83], [-0.623, 6.516, 16.234], [0.401, 4.476, 9.388], [4.324, 3.213, 5.941], [1.137, 1.319, 5.757], [6.629, 0.207, 5.959], [0.399, 10.289, 7.911], [4.559, 6.758, 7.271], [4.806, 3.133, 13.544], [2.388, 8.264, 11.959], [2.836, 3.386, 5.299], [2.194, 7.564, 6.487], [0.847, 8.457, 9.873], [7.838, 1.337, 8.076], [2.449, 1.179, 10.905], [0.666, 6.859, 13.8], [4.456, 1.588, 6.07], [9.12, 9.837, 9.508], [5.812, 5.205, 12.118], [7.729, 1.572, 12.059], [5.431, 5.424, 9.408], [4.345, 9.898, 9.273], [3.284, 0.533, 9.716], [9.806, 5.541, 8.922], [0.028, 6.51, 5.338], [-0.245, 8.701, 12.243], [10.154, 7.907, 7.492], [1.151, 9.046, 11.375], [5.563, 3.87, 5.065], [4.366, 4.037, 7.363], [9.542, 2.439, 14.209], [4.326, 9.26, 6.118], [7.028, 4.199, 5.767], [0.94, 2.95, 9.024], [9.498, 8.737, 14.935], [3.38, 8.829, 8.483], [7.637, 2.713, 5.975], [5.147, 9.192, 10.446], [3.077, 7.164, 19.105], [1.472, 2.885, 6.035], [3.572, 6.091, 11.179], [6.444, 8.478, 15.444], [6.361, 7.495, 14.112], [0.607, 7.782, 6.169], [4.739, 2.492, 12.047], [0.201, 0.11, 6.29], [0.185, 8.394, 13.865], [6.158, 1.783, 11.789], [8.101, 0.101, 12.597], [8.399, 1.663, 10.6], [7.42, 8.276, 13.176], [1.792, 2.91, 7.627], [9.182, 0.542, 5.978], [4.801, 5.086, 10.888], [8.914, 1.04, 9.24], [9.522, 5.233, 7.388], [8.428, 2.68, 13.032], [1.762, 2.526, 10.327], [10.381, 8.952, 8.724], [7.81, 1.194, 6.475], [5.103, 0.162, 6.511], [3.623, 8.076, 7.057], [10.158, 2.0, 8.833], [1.26, 0.158, 11.327], [5.194, 0.178, 8.119], [0.514, 9.245, 5.454], [6.644, 5.122, 7.062], [0.252, 3.848, 5.562], [9.777, 5.136, 5.801], [4.275, 6.105, 19.147], [9.239, 0.997, 14.953], [8.309, 4.967, 5.079], [2.862, 5.256, 14.123], [4.612, 8.496, 20.984], [4.613, 5.777, 20.799], [1.115, 7.031, 22.381], [1.114, 5.778, 20.799], [3.421, 4.713, 18.95], [7.942, 5.728, 18.722], [4.61, 1.776, 22.372], [5.577, 6.744, 18.372], [2.86, 0.483, 22.737], [4.423, 9.327, 17.427], [6.361, 9.613, 21.269], [-0.638, 4.368, 21.287], [1.109, 3.251, 20.99], [2.499, 8.434, 17.624], [6.358, 2.923, 22.807], [8.108, 1.776, 22.375], [8.111, 3.254, 20.994], [2.69, 9.929, 19.178], [4.758, 1.844, 15.167], [7.972, 9.886, 16.93], [6.361, 8.177, 22.803], [1.105, 0.527, 20.786], [8.116, 5.782, 20.805], [8.108, 0.529, 20.786], [1.114, 8.498, 20.983], [8.076, 7.563, 18.034], [-0.641, 2.922, 22.808], [4.61, 0.525, 20.785], [6.318, 1.813, 19.155], [2.861, 4.366, 21.279], [4.517, 0.569, 18.656], [-0.599, 1.99, 18.955], [6.357, 3.131, 17.645], [2.863, 8.179, 22.802], [1.107, 0.736, 15.147], [8.131, 0.694, 18.648], [1.037, 0.753, 18.583], [6.736, 6.005, 14.662], [2.6, 7.109, 16.228], [4.612, 7.029, 22.382], [4.883, 7.363, 13.492], [5.367, 1.335, 17.003], [6.42, 9.766, 19.109], [6.358, 0.481, 22.742], [2.865, 5.734, 22.754], [4.79, 3.653, 16.289], [1.285, 9.519, 14.152], [1.23, 4.512, 17.158], [2.862, 9.614, 21.265], [6.391, 4.492, 19.205], [2.905, 1.824, 18.443], [6.362, 5.734, 22.759], [7.84, 4.633, 17.086], [8.113, 8.5, 20.991], [-0.709, 9.896, 19.017], [9.748, 8.354, 17.101], [4.612, 3.25, 20.988], [-0.63, 5.735, 22.762], [1.108, 1.776, 22.374], [9.487, 3.713, 15.236], [6.289, 8.548, 17.495], [7.771, 10.052, 14.656], [8.08, 2.177, 17.243], [-0.637, 9.616, 21.267], [-0.643, 0.481, 22.742], [8.114, 7.033, 22.388], [-0.619, 3.364, 17.384], [6.361, 4.368, 21.284], [1.026, 9.853, 16.932], [2.859, 2.923, 22.803], [-0.634, 8.179, 22.801], [2.253, 6.375, 12.642], [9.744, 4.776, 19.023], [8.357, 8.933, 11.581], [3.481, 1.448, 12.124], [2.952, 3.519, 17.429], [8.465, 5.434, 15.383], [0.584, 2.176, 13.804], [4.357, 3.507, 10.855], [0.679, 7.631, 18.241], [2.989, 1.143, 15.284], [0.702, 1.904, 16.83], [4.849, 5.188, 13.938], [4.313, 7.952, 11.662], [1.402, 5.81, 15.487], [1.164, 5.828, 18.766], [9.188, 6.637, 9.79], [6.232, 0.727, 14.515]]}, "run_times": ["melt and quench of 2 cells with the learned potential PET-MAD, 64 runs (161 atoms): 1,972 to 5,791 s each on 4 vCPUs (AMD EPYC, Intel Xeon).", "r²SCAN relaxation, 128 runs (161 atoms): 85 to 767 s each on 16 vCPUs (AMD EPYC, Intel Xeon).", "HSE06 single point, 4 runs (161 atoms): 411 to 1,130 s each on 16 vCPUs (AMD EPYC, Intel Xeon)."]}